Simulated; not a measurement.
{"series": "on α-cristobalite SiO₂(101) with 4.9 single silanols per nm²: first Zr(NMe₂)₄ binds at O–H and loses NMe₂ as HNMe₂; and in this step H₂O replaces the grafted group's NMe₂ with OH, releasing HNMe₂, with or without a helper, whose own adsorption counts in energies from the gas", "what_changes": "the helping molecule", "about": "These values are gathered from the members' own records, and the series may have further members that aren't given here. A pair of members is compared in the methods that have both. The methods disagree on it if two put it in opposite orders, each by more than any stated margin, and it's otherwise too close to tell if one is within that margin. Signs are counted likewise. A percentage is null where the mean size is within the margin. Agreement between methods doesn't show that they're right.", "quantities": [{"quantity": "the adsorption energy, in eV", "methods_and_checks": ["Plane-wave PAW DFT on slabs in the DFT code, with no zero-point terms. A learned potential proposed the structures, r²SCAN+rVV10 converged them, and any other method is a single point on those. This sort of step missed our check against measurements. Against 4 measured apparent activation energies, of silanes with silica's OH and of water with Al–CH₃, with zero-point terms added, r²SCAN+rVV10 was off by 0.27 eV on average (31% of their mean size), and too low in 2. On the same structures the error was 0.26 eV (30%) in HSE06-D3(BJ), 0.28 eV (33%) in rev-vdW-DF2, 0.48 eV (56%) in RPBE. Of 5 differences over 0.3 eV between those cases, r²SCAN+rVV10 had the right sign in 3, and was off by 0.45 eV (55%) on average. One reference was measured in supercritical CO₂, and one is our slope through two measured rates. No barrier of a metal precursor, or on a nitride, was checked. As a rough test of energies, one molecule's ligand exchanges in r²SCAN+rVV10 released this share of a whole cycle's measured heat, which includes the film's condensation: 72% for Al₂O₃. RPBE has no dispersion term, so can put a state that dispersion binds, as it does a large adsorbed molecule, far too high. The methods' agreement is therefore also counted without it."], "members": [{"member": "none", "note": "Its own record lists a doubt. It counts from a metastable form of the surface, which other members may not. Its barrier is out of a deeper well, in which a bond has already changed.", "r²SCAN+rVV10": -0.79, "HSE06-D3(BJ)": -0.62, "rev-vdW-DF2": -0.64, "RPBE": -0.06, "ωB97M-V": -0.75}, {"member": "one H₂O from the gas, which passes the proton on", "note": "Its own record lists a doubt. It counts from a metastable form of the surface, which other members may not.", "r²SCAN+rVV10": -1.36, "HSE06-D3(BJ)": -1.13, "rev-vdW-DF2": -1.12, "RPBE": -0.13, "ωB97M-V": -1.32}], "agreement": {"margin": 0.03, "all methods but RPBE": {"on_each_member's_sign": {"agree": 2, "disagree": 0}, "on_each_pair's_order": {"agree": 1, "disagree": 0}}, "all methods": {"on_each_member's_sign": {"agree": 2, "disagree": 0}, "on_each_pair's_order": {"agree": 1, "disagree": 0}}, "HSE06-D3(BJ) against r²SCAN+rVV10": {"on_each_member's_sign": {"agree": 2, "disagree": 0}, "on_each_pair's_order": {"agree": 1, "disagree": 0}, "mean_difference": 0.2, "mean_absolute_difference_as_percent_of_the_mean_size": 18.6, "mean_absolute_difference_in_changes_between_members_as_percent_of_their_mean_size": 10.5}, "rev-vdW-DF2 against r²SCAN+rVV10": {"on_each_member's_sign": {"agree": 2, "disagree": 0}, "on_each_pair's_order": {"agree": 1, "disagree": 0}, "mean_difference": 0.195, "mean_absolute_difference_as_percent_of_the_mean_size": 18.1, "mean_absolute_difference_in_changes_between_members_as_percent_of_their_mean_size": 15.8}, "ωB97M-V against r²SCAN+rVV10": {"on_each_member's_sign": {"agree": 2, "disagree": 0}, "on_each_pair's_order": {"agree": 1, "disagree": 0}, "mean_difference": 0.04, "mean_absolute_difference_as_percent_of_the_mean_size": 3.7, "mean_absolute_difference_in_changes_between_members_as_percent_of_their_mean_size": 0.0}, "RPBE against r²SCAN+rVV10": {"on_each_member's_sign": {"agree": 2, "disagree": 0}, "on_each_pair's_order": {"agree": 1, "disagree": 0}, "mean_difference": 0.98, "mean_absolute_difference_as_percent_of_the_mean_size": 91.2, "mean_absolute_difference_in_changes_between_members_as_percent_of_their_mean_size": 87.7}}}, {"quantity": "the reaction energy, in eV", "methods_and_checks": ["Plane-wave PAW DFT on slabs in the DFT code, with no zero-point terms. A learned potential proposed the structures, r²SCAN+rVV10 converged them, and any other method is a single point on those. This sort of step missed our check against measurements. Against 4 measured apparent activation energies, of silanes with silica's OH and of water with Al–CH₃, with zero-point terms added, r²SCAN+rVV10 was off by 0.27 eV on average (31% of their mean size), and too low in 2. On the same structures the error was 0.26 eV (30%) in HSE06-D3(BJ), 0.28 eV (33%) in rev-vdW-DF2, 0.48 eV (56%) in RPBE. Of 5 differences over 0.3 eV between those cases, r²SCAN+rVV10 had the right sign in 3, and was off by 0.45 eV (55%) on average. One reference was measured in supercritical CO₂, and one is our slope through two measured rates. No barrier of a metal precursor, or on a nitride, was checked. As a rough test of energies, one molecule's ligand exchanges in r²SCAN+rVV10 released this share of a whole cycle's measured heat, which includes the film's condensation: 72% for Al₂O₃. RPBE has no dispersion term, so can put a state that dispersion binds, as it does a large adsorbed molecule, far too high. The methods' agreement is therefore also counted without it."], "members": [{"member": "none", "note": "Its own record lists a doubt. It counts from a metastable form of the surface, which other members may not. Its barrier is out of a deeper well, in which a bond has already changed.", "r²SCAN+rVV10": -0.66, "HSE06-D3(BJ)": -0.62, "rev-vdW-DF2": -0.6, "RPBE": -0.94, "ωB97M-V": -0.68}, {"member": "one H₂O from the gas, which passes the proton on", "note": "Its own record lists a doubt. It counts from a metastable form of the surface, which other members may not.", "r²SCAN+rVV10": -0.6, "HSE06-D3(BJ)": -0.55, "rev-vdW-DF2": -0.56, "RPBE": -0.9, "ωB97M-V": -0.62}], "agreement": {"margin": 0.03, "all methods but RPBE": {"on_each_member's_sign": {"agree": 2, "disagree": 0}, "on_each_pair's_order": {"agree": 1, "disagree": 0}}, "all methods": {"on_each_member's_sign": {"agree": 2, "disagree": 0}, "on_each_pair's_order": {"agree": 1, "disagree": 0}}, "HSE06-D3(BJ) against r²SCAN+rVV10": {"on_each_member's_sign": {"agree": 2, "disagree": 0}, "on_each_pair's_order": {"agree": 1, "disagree": 0}, "mean_difference": 0.045, "mean_absolute_difference_as_percent_of_the_mean_size": 7.1, "mean_absolute_difference_in_changes_between_members_as_percent_of_their_mean_size": 16.7}, "rev-vdW-DF2 against r²SCAN+rVV10": {"on_each_member's_sign": {"agree": 2, "disagree": 0}, "on_each_pair's_order": {"agree": 1, "disagree": 0}, "mean_difference": 0.05, "mean_absolute_difference_as_percent_of_the_mean_size": 7.9, "mean_absolute_difference_in_changes_between_members_as_percent_of_their_mean_size": 33.3}, "ωB97M-V against r²SCAN+rVV10": {"on_each_member's_sign": {"agree": 2, "disagree": 0}, "on_each_pair's_order": {"agree": 1, "disagree": 0}, "mean_difference": -0.02, "mean_absolute_difference_as_percent_of_the_mean_size": 3.2, "mean_absolute_difference_in_changes_between_members_as_percent_of_their_mean_size": 0.0}, "RPBE against r²SCAN+rVV10": {"on_each_member's_sign": {"agree": 2, "disagree": 0}, "on_each_pair's_order": {"agree": 1, "disagree": 0}, "mean_difference": -0.29, "mean_absolute_difference_as_percent_of_the_mean_size": 46.0, "mean_absolute_difference_in_changes_between_members_as_percent_of_their_mean_size": 33.3}}}]}